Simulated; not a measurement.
{"formula": "Mo", "space_group": "Pm-3n", "property": "electric field gradients and quadrupole couplings", "method": {"name": "r²SCAN", "program": "dft", "known_error": "In our tests on 74 crystals, 83 quadrupole couplings of various elements lay typically 10% from the measured ones, and within 25% four times in five, though small ones can be far off."}, "notes": ["The gradients are for atoms at rest. Vzz is the tensor's principal value of largest size. A coupling is the size of eQVzz/h, for the isotope's tabulated quadrupole moment Q (Stone, IAEA, INDC(NDS)-0833, 2021). A site's number counts its element's sites in the structure's order."], "caution": "The crystal's structure or ground state is in some doubt; see the notes after the results.", "values": {"sites": {"Mo1": {"Vzz_1e21_V_per_m2": 0.0}, "Mo2": {"Vzz_1e21_V_per_m2": 4.74, "asymmetry": 0.0, "Vzz_axis": "along ⟨100⟩ (towards a neighbouring Mo)", "isotope": "95Mo", "quadrupole_coupling_size_MHz": 2.52, "highest_NQR_line_MHz": 0.757}}}, "structure": {"cell": {"a": 5.027}, "sites": [["Mo", "2a", 0, 0, 0], ["Mo", "6c", 0.25, 0, 0.5]], "relaxed_in": "r²SCAN", "starting_structure": "a calculated one from the Alexandria database"}, "ground_state": {"method": "r²SCAN", "program": "dft", "energy_above_hull_meV_per_atom": 111, "magnetic_order": "none"}, "notes_on_the_results": {"notes": ["By Löwdin's projections, Mo2's d orbitals hold 5.23 electrons, and dxy + dx²−y² − (dxz + dyz)/2 − dz² is −0.13, with z along the axis of Vzz. These counts move charge from anions to cations, so they compare only between sites with like neighbours, and to about 0.03 electron. A positive imbalance makes Vzz more positive, but uneven p orbitals, which aren't counted, often outweigh it.", "The remaining notes are on the crystal's structure and ground state.", "Another structure of this formula, a measured one (COD 4001313) in space group Im-3m, lies 109 meV per atom below the crystal."]}, "run_times": {"this_property": ["r²SCAN single point with electric field gradients, 2 runs (8 atoms): 9 s (1,458 k-points) and 16 s (3,456 k-points) on 4 vCPUs (AMD EPYC).", "r²SCAN single point (8 atoms, 686 k-points): 9 s on 4 vCPUs (AMD EPYC).", "Together these used 2.3 vCPU-minutes."]}}